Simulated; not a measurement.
{"formula": "Sn3N4", "space_group": "Fd-3m", "property": "the elastic constants, and the bulk, shear and Young's moduli, in a hybrid", "method": {"name": "small strains in a hybrid, starting from the crystal as relaxed in B3LYP", "program": "dft", "run_in": "B3LYP", "as_run": ["The DFT code strained the relaxed crystal in B3LYP. Its stresses are corrected for a coarse k-mesh by runs of r²SCAN."], "in_general": "The crystal is strained slightly along each independent direction, in the hybrid that relaxed it and its own magnetic order. Each cell's atoms are relaxed on a coarse k-mesh, and r²SCAN's change of stress on a fine one corrects for that, except in a magnetic or correlated insulator, or where a strain nearly closes r²SCAN's gap. The moduli are Hill's means at 0 K. The DFT code relaxes the crystal and each strained cell's atoms, and gives the stresses. Our own scripts combine them and fit the constants."}, "notes": ["The DFT code strained the relaxed crystal in B3LYP. Its stresses are corrected for a coarse k-mesh by runs of r²SCAN."], "values": {"bulk_modulus_in_GPa": 174, "shear_modulus_in_GPa": 107, "Young's_modulus_in_GPa": 266}, "structure": {"origin_choice": 2, "cell": {"a": 9.105}, "sites": [["Sn", "8a", 0.125, 0.125, 0.125], ["Sn", "16d", 0.5, 0.5, 0.5], ["N", "32e", 0.2591, 0.2591, 0.2591]], "relaxed_in": "B3LYP", "starting_structure": "a calculated one from the Materials Project"}, "notes_on_the_results": {"notes": ["Elastic constants in GPa (atoms relaxed under strains of about 1%): C₁₁ = 269, C₁₂ = 126, C₄₄ = 140.", "A polycrystal, by Hill's mean: bulk modulus 174 GPa, shear modulus 107 GPa, Young's modulus 266 GPa, Poisson's ratio 0.24.", "Held at B3LYP's lattice and not its own, and with its atoms relaxed, r²SCAN gives a bulk modulus of 168 GPa and a shear modulus of 104 GPa."]}, "run_times": {"this_calculation": ["r²SCAN relaxation in a fixed cell for the elastic constants, 3 runs (14 atoms, 7×7×7 k-mesh): from 5 s (2 steps) to 11 s (4 steps) on 16 vCPUs (AMD EPYC), summing to 25 s.", "B3LYP relaxation in a fixed cell for the elastic constants, 2 runs (14 atoms, 4×4×4 k-mesh): 25 s (2 steps) and 74 s (3 steps) on 16 vCPUs (Intel Xeon).", "r²SCAN single point for the elastic constants, 4 runs (14 atoms): from 8 s (4×4×4 k-mesh) to 19 s (7×7×7 k-mesh) on 4 vCPUs (AMD EPYC), summing to 53 s.", "Together these used 37 vCPU-minutes."]}}